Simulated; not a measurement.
{"formula": "Sr2MgIr3Sb4", "space_group": "P-4m2", "property": "electric field gradients and quadrupole couplings", "method": {"name": "r²SCAN", "program": "dft", "known_error": "These runs use's own PAW data, which differ from the ground state's."}, "notes": ["The gradients are for atoms at rest. Vzz is the tensor's principal value of largest size. A coupling is the size of eQVzz/h, for the isotope's tabulated quadrupole moment Q (Stone, IAEA, INDC(NDS)-0833, 2021). A site's number counts its element's sites in the structure's order.", "Spin–orbit coupling is left out, which can move the gradients at and beside Ir and Sb. In our tests it moved some heavy elements' by next to nothing, and Bi's in Bi₂Se₃ by over half."], "caution": "Some of these results are doubtful; see the notes after them.", "values": {"sites": {"Sr": {"Vzz_1e21_V_per_m2": -1.55, "asymmetry": 0.97, "isotope": "87Sr", "quadrupole_coupling_size_MHz": 11.4, "highest_NQR_line_MHz": 1.75}, "Mg": {"Vzz_1e21_V_per_m2": -0.2, "asymmetry": 0.0, "isotope": "25Mg", "quadrupole_coupling_size_MHz": 0.982, "highest_NQR_line_MHz": 0.295}, "Ir1": {"Vzz_1e21_V_per_m2": -3.31, "asymmetry": 0.0, "Vzz_axis": "along c", "isotope": "191Ir", "quadrupole_coupling_size_MHz": 65.4, "highest_NQR_line_MHz": 32.7}, "Ir2": {"Vzz_1e21_V_per_m2": -9.43, "asymmetry": 0.31, "Vzz_axis": "along c (towards a neighbouring Sb)", "isotope": "191Ir", "quadrupole_coupling_size_MHz": 186, "highest_NQR_line_MHz": 94.5}, "Sb1": {"Vzz_1e21_V_per_m2": -11.1, "asymmetry": 0.0, "isotope": "121Sb", "quadrupole_coupling_size_MHz": 146, "highest_NQR_line_MHz": 43.7}, "Sb2": {"Vzz_1e21_V_per_m2": -13.5, "asymmetry": 0.0, "isotope": "121Sb", "quadrupole_coupling_size_MHz": 177, "highest_NQR_line_MHz": 53.0}, "Sb3": {"Vzz_1e21_V_per_m2": -9.31, "asymmetry": 0.35, "isotope": "121Sb", "quadrupole_coupling_size_MHz": 122, "highest_NQR_line_MHz": 35.8}}}, "structure": {"cell": {"a": 4.603, "c": 10.919}, "sites": [["Sr", "2g", 0, 0.5, 0.2558], ["Mg", "1a", 0, 0, 0], ["Ir", "1b", 0.5, 0.5, 0], ["Ir", "2g", 0, 0.5, 0.6155], ["Sb", "1c", 0.5, 0.5, 0.5], ["Sb", "1d", 0, 0, 0.5], ["Sb", "2g", 0, 0.5, 0.8578]], "relaxed_in": "r²SCAN", "starting_structure": "a calculated one from the Alexandria database"}, "ground_state": {"method": "r²SCAN", "program": "dft", "energy_above_hull_meV_per_atom": 95, "magnetic_order": "none"}, "notes_on_the_results": {"notes": ["By Löwdin's projections in the DFT code, Ir1's d orbitals hold 8.36 electrons, and dxy + dx²−y² − (dxz + dyz)/2 − dz² is +0.04, with z along the axis of Vzz; Ir2's d orbitals hold 8.27 electrons, and dxy + dx²−y² − (dxz + dyz)/2 − dz² is −0.14, with z along the axis of Vzz. These counts move charge from anions to cations, so they compare only between sites with like neighbours, and to about 0.03 electron. A positive imbalance makes Vzz more positive, but uneven p orbitals, which aren't counted, often outweigh it.", "The gradient at Ir1 and Ir2 is less sure than the known error says.", "At Sr, Mg, Sb1, Sb2 and Sb3, a coarser mesh of k-points may change the gradient by up to a quarter, or by 0.04 × 10²¹ V/m² where it is small.", "Where the asymmetry is near 1, Vzz's sign and axis say little."]}, "run_times": {"this_property": ["r²SCAN single point with electric field gradients (10 atoms, 1,620 k-points): 6.3 min on 4 vCPUs (Intel Xeon).", "r²SCAN single point with electric field gradients on a coarser k-mesh as a check (10 atoms, 784 k-points): 86 s on 4 vCPUs (Intel Xeon).", "r²SCAN single point (10 atoms, 384 k-points): 46 s on 4 vCPUs (AMD EPYC).", "Together these used 34 vCPU-minutes."]}}